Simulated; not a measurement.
{"formula": "BaSnV2O8", "space_group": "C2/m", "property": "band gap", "method": {"name": "HSE06, without phonons or spin–orbit coupling, but for the values that name the coupling", "program": "dft"}, "notes": ["HSE06's band edges were sought on its k-mesh, at points where the ground state's bands lie at or near their edges, and where its own levels pointed to a narrower gap. So a place that symmetry doesn't fix is usually taken from those bands, and is only rough.", "The change that spin–orbit coupling makes to the gap is from HSE06 made self-consistent with it.", "Coordinates of k are in the reciprocal axes of the conventional cell."], "structure": {"cell": {"a": 8.68, "b": 5.67, "c": 7.754, "beta": 93.83}, "sites": [["Ba", "2a", 0, 0, 0], ["Sn", "2c", 0, 0, 0.5], ["V", "4i", 0.3736, 0, 0.7109], ["O", "4i", 0.2324, 0, 0.55], ["O", "4i", 0.3087, 0, 0.9066], ["O", "8j", 0.0158, 0.2444, 0.3065]], "relaxed_in": "r²SCAN", "starting_structure": "a calculated one, made by putting other elements into a structure from the Materials Project or the Crystallography Open Database and relaxing it with the learned potential PET-OMat"}, "values": {"band_gap_eV": 4.84, "gap_type": "indirect", "valence_top_at": "zone-boundary point k = (0, 0, 0.5)", "conduction_bottom_at": "near k = (0, 0.61, 0)", "least_direct_gap_eV": 5.12, "least_direct_gap_at": "near k = (1, 0.28, 0)", "band_gap_with_spin_orbit_eV": 4.84, "least_direct_gap_with_spin_orbit_eV": 5.12}, "ground_state": {"method": "r²SCAN", "program": "dft", "energy_above_hull_meV_per_atom": 0, "band_gap_eV": 3.67, "band_gap_with_spin_orbit_eV": 3.67, "magnetic_order": "none"}, "notes_on_the_results": {"on_the_method": {"known_error": "In our tests on 35 oxides of early transition metals to which it gave over 4 eV, HSE06's gap was always wider than the measured one, mostly an edge of absorption, by 1.0 eV on average."}}, "run_times": {"this_property": ["HSE06 single point with band energies, 2 runs (12 atoms): 13 s (24 k-points, bands at 2 k-points) and 18 s (30 k-points, bands at 10 k-points) on 16 vCPUs (Intel Xeon).", "HSE06+SOC single point with band energies (12 atoms, 24 k-points, bands at 2 k-points): 1.8 min on 16 vCPUs (Intel Xeon).", "Together these used 37 vCPU-minutes."]}}